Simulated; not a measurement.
{"formula": "RbCr3S5", "space_group": "C2/m", "property": "phonon spectrum", "method": {"name": "harmonic phonons by finite displacements in r²SCAN", "program": "The DFT code for the forces and phonopy 4.13 for the interpolation, with our own scripts for the force constants and sums", "known_error": "In our tests of r²SCAN on magnetic insulators, mostly with a U, the highest optical frequency at Γ, without any longitudinal shift, was typically 1% from the measured one and at worst 35% (17 crystals), and the entropy, which lacks the spins' part, up to 22% too low (4)."}, "notes": ["The force constants are from frozen waves at 6 distinct wavevectors, on a superlattice that is at least 7 Å across.", "Its magnetic state has less symmetry than its space group, as has any distortion that comes with it, which can split modes, and where it makes two kinds of one named point, the softer is listed.", "The LO–TO splitting is from Born charges and ε∞ found by perturbation theory with PBEsol+U, on the crystal as relaxed in PBEsol+U, with a U of 2.8 eV on Cr, so the longitudinal modes and the highest frequency are less sure than the rest.", "The optical frequencies at Γ are without the shift of the longitudinal modes.", "On a superlattice under 10 Å across the displacements may be off by 5% or more, since it has few of the long waves on which they rest.", "The sums over the modes are given whether or not the crystal survives to each temperature, and leave out anharmonicity, thermal expansion and the spins' part.", "An instability between the calculated wavevectors could be missed, as could a weak one to a uniform strain.", "The Debye temperature is that of a Debye spectrum with the same mean frequency, and can lie far from the usual one, which rests on the sound waves.", "The dispersion's lines are in the reciprocal axes of the conventional cell, and run from Γ up to the wave that doubles the primitive cell. A point with * is interpolated, which is least sure for the lowest branches, and can make a real mode imaginary. At ζ = 0 the longitudinal modes have their shift for that direction. On a superlattice under 10 Å across, a low mode with * can be off by half or more, as one was in our test of HfVGe.", "Wavevectors q are in the reciprocal axes of the conventional cell.", "The remaining notes are on the crystal's structure and ground state.", "r²SCAN can choose the wrong magnetic order, or give one to a crystal that really has none."], "caution": "The crystal's structure or ground state is in some doubt; see the notes after the results.", "structure": {"cell": {"a": 19.538, "b": 3.533, "c": 12.197, "beta": 123.03}, "sites": [["Rb", "4i", 0.246, 0, 0.3332], ["Cr", "2a", 0, 0, 0], ["Cr", "2c", 0, 0, 0.5], ["Cr", "4i", 0.3363, 0, 0.1112], ["Cr", "4i", 0.486, 0, 0.731], ["S", "4i", 0.0755, 0, 0.8936], ["S", "4i", 0.0912, 0, 0.4175], ["S", "4i", 0.2427, 0, 0.8836], ["S", "4i", 0.4207, 0, 0.8476], ["S", "4i", 0.425, 0, 0.3494]], "relaxed_in": "r²SCAN", "starting_structure": "a calculated one from the Materials Project"}, "values": {"has_imaginary_modes": false, "highest_frequency_cm-1": 388, "optical_frequencies_at_gamma_cm-1": [64, 64, 71, 75, 80, 84, 101, 108, 109, 112, 117, 139, 145, 150, 157, 162, 164, 174, 197, 220, 223, 240, 250, 255, 257, 259, 260, 261, 277, 278, 290, 290, 291, 297, 303, 304, 306, 309, 319, 321, 323, 327, 332, 340, 342, 344, 350, 354, 355, 375, 376], "highest_longitudinal_frequency_at_gamma_cm-1": 382, "frequencies_at_zone_boundary_cm-1": {"q = (1, 0, 0)": [33, 55, 55, 60, 63, 65, 75, 83, 83, 95, 96, 114, 117, 129, 129, 145, 153, 159, 159, 162, 174, 179, 214, 233, 240, 247, 249, 259, 260, 261, 275, 276, 277, 290, 291, 294, 297, 302, 307, 310, 310, 318, 322, 325, 328, 331, 337, 344, 348, 351, 357, 360, 380, 386], "q = (0, 0, 1/2)": [40, 49, 58, 58, 69, 74, 76, 77, 82, 90, 94, 105, 109, 123, 142, 146, 150, 152, 158, 160, 177, 193, 221, 227, 238, 251, 256, 260, 260, 261, 270, 274, 276, 287, 287, 293, 299, 303, 306, 308, 311, 318, 321, 326, 329, 333, 344, 344, 347, 353, 355, 358, 382, 388], "q = (1, 0, 1/2)": [42, 46, 53, 56, 65, 69, 72, 80, 86, 92, 94, 110, 111, 122, 136, 140, 151, 156, 162, 167, 178, 201, 211, 231, 240, 250, 252, 258, 260, 261, 268, 276, 277, 285, 288, 293, 300, 302, 306, 307, 309, 319, 321, 327, 329, 336, 342, 344, 345, 350, 361, 366, 373, 376], "q = (1/2, 1/2, 0)": [66, 68, 69, 71, 108, 109, 137, 146, 153, 157, 164, 166, 167, 173, 176, 181, 186, 193, 203, 216, 223, 226, 227, 232, 235, 238, 244, 249, 254, 257, 272, 280, 283, 292, 296, 298, 299, 300, 302, 303, 306, 311, 312, 317, 319, 323, 326, 326, 329, 335, 337, 346, 351, 356], "q = (1/2, 1/2, 1/2)": [66, 68, 69, 71, 108, 109, 138, 147, 153, 160, 164, 165, 168, 173, 174, 179, 184, 186, 208, 216, 225, 227, 228, 230, 232, 239, 243, 253, 256, 258, 261, 281, 286, 294, 296, 299, 301, 302, 303, 304, 306, 308, 312, 316, 318, 322, 325, 328, 330, 334, 337, 347, 349, 356]}, "dispersion_cm-1": {"(ζ, 0, 0)": {"ζ = 0": [0, 0, 0, 64, 66, 71, 75, 82, 84, 104, 108, 109, 111, 117, 139, 148, 151, 157, 163, 164, 175, 198, 221, 223, 240, 250, 257, 258, 260, 260, 261, 277, 278, 290, 290, 291, 297, 303, 304, 306, 309, 320, 322, 327, 329, 332, 341, 344, 349, 350, 354, 357, 376, 380], "ζ = 1/2*": [24, 31, 50, 60, 63, 69, 71, 79, 86, 94, 105, 114, 114, 125, 136, 146, 152, 158, 161, 162, 175, 188, 216, 230, 240, 249, 249, 258, 260, 261, 271, 277, 277, 290, 291, 291, 297, 303, 306, 306, 310, 319, 321, 326, 329, 332, 341, 344, 345, 353, 354, 359, 375, 385], "ζ = 1": [33, 55, 55, 60, 63, 65, 75, 83, 83, 95, 96, 114, 117, 129, 129, 145, 153, 159, 159, 162, 174, 179, 214, 233, 240, 247, 249, 259, 260, 261, 275, 276, 277, 290, 291, 294, 297, 302, 307, 310, 310, 318, 322, 325, 328, 331, 337, 344, 348, 351, 357, 360, 380, 386]}, "(0, ζ, 0)": {"ζ = 0": [0, 0, 0, 64, 64, 72, 75, 80, 84, 101, 108, 109, 112, 118, 139, 145, 150, 158, 163, 164, 175, 197, 220, 223, 240, 250, 255, 257, 259, 261, 264, 277, 278, 289, 290, 292, 297, 304, 306, 306, 319, 321, 323, 325, 327, 331, 340, 342, 350, 354, 355, 359, 375, 376], "ζ = 1/2*": [67, 68, 69, 71, 108, 109, 137, 146, 153, 159, 161, 165, 169, 173, 176, 181, 186, 193, 203, 217, 223, 224, 228, 232, 236, 238, 244, 249, 254, 257, 272, 281, 282, 292, 296, 298, 300, 300, 302, 303, 307, 309, 314, 316, 319, 320, 326, 330, 331, 333, 336, 347, 350, 356], "ζ = 1": [33, 55, 55, 60, 63, 65, 75, 83, 83, 95, 96, 114, 117, 129, 129, 145, 153, 159, 159, 162, 174, 179, 214, 233, 240, 247, 249, 259, 260, 261, 275, 276, 277, 290, 291, 294, 297, 302, 307, 310, 310, 318, 322, 325, 328, 331, 337, 344, 348, 351, 357, 360, 380, 386]}, "(0, 0, ζ)": {"ζ = 0": [0, 0, 0, 64, 65, 71, 75, 82, 84, 101, 108, 109, 111, 117, 139, 145, 152, 157, 163, 164, 175, 197, 221, 225, 240, 250, 256, 259, 259, 260, 261, 277, 278, 290, 290, 291, 297, 303, 304, 306, 309, 320, 322, 323, 327, 332, 341, 344, 345, 353, 354, 367, 376, 381], "ζ = 1/4*": [25, 29, 44, 63, 65, 72, 75, 79, 85, 93, 98, 108, 117, 122, 132, 147, 152, 156, 161, 161, 179, 192, 222, 225, 240, 250, 254, 259, 260, 261, 266, 276, 277, 288, 288, 293, 298, 303, 305, 306, 310, 320, 321, 325, 328, 333, 342, 344, 346, 353, 355, 362, 378, 386], "ζ = 1/2": [40, 49, 58, 58, 69, 74, 76, 77, 82, 90, 94, 105, 109, 123, 142, 146, 150, 152, 158, 160, 177, 193, 221, 227, 238, 251, 256, 260, 260, 261, 270, 274, 276, 287, 287, 293, 299, 303, 306, 308, 311, 318, 321, 326, 329, 333, 344, 344, 347, 353, 355, 358, 382, 388]}}, "density_of_states": {"bin_width_cm-1": 20, "percent_of_modes": [0, 0, 1, 8, 3, 4, 4, 6, 7, 4, 4, 6, 7, 7, 6, 13, 11, 6, 3, 0]}, "mean_frequency_cm-1": 231, "mean_frequency_by_element_cm-1": {"Rb": 80, "Cr": 229, "S": 263}, "debye_temperature_of_the_mean_frequency_K": 443, "widest_gap_cm-1": 0, "zero_point_energy_meV_per_atom": 43.0, "vibrational_free_energy_meV_per_atom": {"50 K": 43, "100 K": 40, "200 K": 27, "298 K": 4, "600 K": -107, "1000 K": -312}, "vibrational_entropy_J_per_K_mol_atoms": {"50 K": 2.0, "100 K": 7.2, "200 K": 18.1, "298 K": 26.5, "600 K": 42.8, "1000 K": 55.4}, "isochoric_heat_capacity_J_per_K_mol_atoms": {"50 K": 4.2, "100 K": 11.4, "200 K": 19.5, "298 K": 22.2, "600 K": 24.2, "1000 K": 24.7}, "isochoric_specific_heat_at_298_K_J_per_g_K": 0.498, "mean_on_site_force_constant_N_per_m": {"Rb": 35, "Cr": 183, "S": 140}, "rms_displacement_along_one_axis_at_298_K_Å": {"Rb": 0.125, "Cr": 0.075, "S": 0.08}, "rms_displacement_along_one_axis_at_0_K_Å": {"Rb": 0.051, "Cr": 0.042, "S": 0.048}, "rms_displacement_by_axis_at_298_K_Å": {"Rb": {"a": 0.134, "b": 0.113, "c": 0.131}, "Cr": {"a": 0.08, "b": 0.071, "c": 0.076}, "S": {"a": 0.085, "b": 0.076, "c": 0.081}}}, "ground_state": {"method": "r²SCAN", "program": "dft", "energy_above_hull_meV_per_atom": 0, "magnetic_order": "antiferromagnetic", "kind_of_order_is_decided_in_this_method": false}, "notes_on_the_results": {"notes": ["The zone's boundary is listed only where a wave doubles the cell. The softest mode there has 49% of its kinetic energy on S and 42% on Cr, and moves the atoms mostly along c. S moves furthest.", "The spectrum has no gap wider than 6 cm⁻¹.", "The forces are those of its calculated antiferromagnetic order at 0 K.", "The remaining notes are on the crystal's structure and ground state.", "The magnetic order is undecided, since the lowest states are too close to rank with confidence.", "In its magnetic order, a distortion shifts atoms by up to 0.03 Å, which is averaged out in the structure that is given.", "Without a U, the gap in r²SCAN of a compound with moments on an open d shell can be several times too narrow."]}, "run_times": {"this_property": ["r²SCAN single point, 289 runs (spin-polarised): from 30 s (36 atoms, 48 k-points) to 3.1 min (72 atoms, 24 k-points) on 16 vCPUs, summing to 7.6 h.", "PBEsol+U single point, 2 runs (36 atoms, spin-polarised): 14 s (20 k-points) and 35 s (90 k-points) on 16 vCPUs (AMD EPYC).", "PBEsol+U relaxation (36 atoms, 20 k-points, spin-polarised, 5 steps): 23 s on 16 vCPUs (AMD EPYC).", "PBEsol+U single point with band energies, 2 runs (36 atoms, 90 k-points, spin-polarised): 86 s (bands at 34 k-points) and 99 s (bands at 51 k-points) on 16 vCPUs (AMD EPYC).", "PBEsol+U DFPT permittivity and Born charges with their ground state (36 atoms, 40 k-points, further k-points of its own for the field's response, spin-polarised): 6.2 min on 16 vCPUs (AMD EPYC).", "phonopy, phonon spectrum and thermal properties from given force constants (18 atoms): 6 s on 4 vCPUs (AMD EPYC).", "phonopy, phonon density of states from given force constants (18 atoms): 4 s on 4 vCPUs (AMD EPYC).", "phonopy, phonon dispersion from given force constants (18 atoms): 1 s on 4 vCPUs (AMD EPYC).", "Together these used 124 vCPU-hours."]}}